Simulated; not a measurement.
{"material": "MoSi₂ on AlGaN₂(0001)", "family": "contacts to nitride semiconductors", "design": {"semiconductor": "AlGaN2", "face": "(0001)", "contact": "MoSi2"}, "name": "MoSi₂ on AlGaN₂(0001)", "semiconductor": "AlGaN2", "semiconductor_face": "(0001)", "contact": "MoSi2", "contact_structure": "MoSi₂ type", "contact_space_group": "I4/mmm", "spin": "none, so any magnetic order is left out", "terminating_element": null, "segregated_element": null, "method": "Periodic cells of alternating semiconductor and contact, each with two interfaces and its own orientation of the contact, which takes the strain. The learned potential PET-MAD chose each cell's endings and arrangement. Our DFT code then relaxed all but the semiconductor's middle in r²SCAN (PAW, 480 eV). A barrier joins r²SCAN's Fermi level to the bulk's HSE06 band edges through the electrostatic potential in that middle, with spin–orbit coupling in the valence edge. It is the named face's, and the interface energy is the mean of that face's and the opposite one's. The interface energy is against the bulk semiconductor and the strained contact, whose strain energy is the learned potential's, at the chemical potentials given, which are in the middle of any range that is left free, and against the pure element for any added atoms. That with no reservoir has each cell at the potentials that favour it least, of those that the two crystals allow with the difference between the two mixed elements held as given. A relaxation has settled once its forces are under 0.12 eV/Å and the next step promises under 0.03 eV, or once they are under 0.35 eV/Å and two steps have gained under 0.03 eV.", "check_against_measurements": {"summary": "This method failed its comparison with measurements on such contacts. Against published electron barriers of 13 contacts on GaN and AlN, it was 1.16 eV off (root mean square), though studies of n-type and p-type layers differ by more than that among themselves. Within one study, the difference between two contacts was 1.00 eV off, which is worse than the 0.42 eV of predicting none. AlGaN₂, BN, most compounds and interface energies are unchecked. That comparison came before the search was made to favour stoichiometric faces, and a rerun of most of its cases was still worse than predicting none. The calculated gaps of GaN and AlN are 3.15 and 5.61 eV, against a measured 3.43 (Liu et al., MRS Proceedings) and 6.02 (Physical Review B 82, 075208, 2010). So these values are this method's, and aren't known to be a real contact's.", "properties": {}}, "notes": ["across this face the ordered alloy is a stack of pure planes, and each face is tried with only three of its four endings, so which parent compound's layer the contact meets, and a surplus of up to a plane, needn't be a preference", "on this polar face the barrier is rough, as the potential's slope in the semiconductor's middle is followed in a straight line to the face", "every interface is clean and at 0 K; the search lets the outer 3 to 4 Å of each crystal mix, which for a reactive metal can take up most or all of the contact, as that may be only 11 Å thick", "the search is short and can miss the lowest arrangement, and the barriers have no image lowering or band bending", "the k-mesh is shifted to leave out the zone's centre, so states at a band's very edge aren't sampled; a negative barrier means that the Fermi level lies in the band, and its size is rough", "VASP supplied the band edges' small steps from the k-mesh to the true extrema, and the spin–orbit shift", "the two mixed elements' chemical potentials differ as the energies of formation of AlN and GaN do, or as nearly as the contact allows", "in choosing the cells, any more or less N than a stoichiometric face has was priced at whichever end of the semiconductor's range of chemical potentials favours it least", "AlGaN₂ is an ordered crystal, which stands for the alloy with equal parts", "the search could add or remove outer atoms, so the element that meets the contact needn't be the one that usually ends this face"], "caution": "Some of these results are doubtful; see the notes after them.", "electron_barrier_eV": 1.96, "hole_barrier_eV": 2.22, "hse06_band_gap_eV": 4.18, "interface_energy_J_per_m2": 2.33, "interface_energy_with_no_reservoir_J_per_m2": 2.52, "values_are": "means over the cells", "cells_without_a_result": 0, "barrier_standard_error_eV": 0.28, "barrier_standard_error_is": "from these cells' scatter", "chemical_potentials_against_the_elements_eV": {"Al": -2.6, "Ga": -0.65, "N": -0.65, "Mo": -0.71, "Si": -0.35}, "cells": [{"contact_face": "(101)", "contact_strains_percent": [5.1, -3.5], "area_angstrom2": 68.5, "formula": "Al32Ga40Mo20N72Si46", "electron_barrier_eV": 1.68, "hole_barrier_eV": 2.5, "interface_energy_J_per_m2": 2.35, "rough_electron_barrier_at_the_opposite_face_eV": 0.7, "k_mesh": [4, 4, 1], "largest_force_eV_per_angstrom": 0.09, "relaxation_settled": true, "thickest_mixed_layer_angstrom": 2.6, "contact_atoms": 66, "contact_atoms_over_3.6_angstrom_from_the_semiconductors": 44, "structure_from_the_learned_potential": {"lattice_angstrom": [[6.291, 0.0, 0.0], [0.0, 10.896, 0.0], [2.25, 2.948, 37.121]], "species": ["Si", "Si", "Si", "Si", "Si", "Mo", "Mo", "Mo", "Mo", "Mo", "Si", "Si", "Si", "Si", "Si", "Si", "Si", "Si", "N", "N", "N", "N", "N", "N", "N", "N", "Ga", "Ga", "Ga", "Ga", "Ga", "Ga", "Ga", "Ga", "N", "N", "N", "N", "N", "N", "N", "N", "Al", "Al", "Al", "Al", "Al", "Al", "Al", "Al", "N", "N", "N", "N", "N", "N", "N", "N", "Ga", "Ga", "Ga", "Ga", "Ga", "Ga", "Ga", "Ga", "N", "N", "N", "N", "N", "N", "N", "N", "Al", "Al", "Al", "Al", "Al", "Al", "Al", "Al", "N", "N", "N", "N", "N", "N", "N", "N", "Ga", "Ga", "Ga", "Ga", "Ga", "Ga", "Ga", "Ga", "N", "N", "N", "N", "N", "N", "N", "N", "Al", "Al", "Al", "Al", "Al", "Al", "Al", "Al", "N", "N", "N", "N", "N", "N", "N", "N", "Ga", "Ga", "Ga", "Ga", "Ga", "Ga", "Ga", "Ga", "N", "N", "N", "N", "N", "N", "N", "N", "Al", "Al", "Al", "Al", "Al", "Al", "Al", "Al", "N", "N", "N", "N", "N", "N", "N", "N", "Ga", "Ga", "Ga", "Si", "Ga", "Ga", "Ga", "Ga", "Si", "Si", "Si", "Si", "Ga", "Si", "Si", "Si", "Mo", "Mo", "Mo", "Mo", "Mo", "Si", "Si", "Si", "Si", "Si", "Si", "Si", "Si", "Si", "Si", "Mo", "Mo", "Mo", "Mo", "Mo", "Si", "Si", "Si", "Si", "Si", "Si", "Si", "Si", "Si", "Si", "Mo", "Mo", "Mo", "Mo", "Mo", "Si", "Si", "Si", "Si", "Si"], "cartesian_positions_angstrom": [[2.413, 10.537, -15.009], [4.945, 8.419, -15.005], [6.22, 1.803, -14.835], [1.175, 6.224, -14.802], [3.661, 4.074, -14.712], [6.04, 4.184, -13.954], [0.92, 8.827, -13.981], [2.301, 1.993, -13.961], [4.75, 10.848, -13.968], [3.552, 6.624, -13.924], [4.556, 2.496, -12.693], [4.907, 8.295, -12.536], [0.429, 0.109, -12.502], [2.828, 10.762, -12.446], [1.536, 3.409, -12.202], [1.645, 7.477, -12.176], [0.183, 5.606, -12.108], [2.844, 5.325, -12.053], [4.643, 2.649, -10.752], [4.808, 8.227, -10.663], [0.094, 0.025, -10.672], [3.094, 10.868, -10.641], [1.485, 2.844, -10.493], [1.655, 8.074, -10.48], [6.225, 5.454, -10.363], [3.162, 5.455, -10.327], [4.752, 10.051, -9.998], [3.071, 1.812, -9.964], [6.236, 1.822, -9.937], [1.578, 9.935, -9.888], [4.702, 4.421, -9.841], [3.282, 7.301, -9.795], [0.005, 7.301, -9.774], [1.541, 4.591, -9.659], [4.726, 10.002, -8.012], [3.124, 1.813, -7.99], [6.269, 1.814, -7.976], [1.572, 9.975, -7.948], [4.716, 4.503, -7.895], [3.189, 7.28, -7.871], [6.293, 7.277, -7.861], [1.565, 4.55, -7.782], [3.149, 0.001, -7.363], [6.288, 10.897, -7.353], [4.7, 2.697, -7.317], [1.557, 2.702, -7.312], [1.593, 8.177, -7.292], [4.735, 8.211, -7.286], [3.167, 5.45, -7.27], [6.265, 5.448, -7.26], [-0.001, 0.0, -5.471], [3.148, -0.0, -5.477], [1.566, 2.709, -5.44], [-0.013, 5.452, -5.403], [4.71, 2.71, -5.445], [3.152, 5.453, -5.41], [1.579, 8.176, -5.428], [4.724, 8.193, -5.424], [4.718, 10.004, -4.75], [1.575, 9.996, -4.758], [-0.006, 1.808, -4.751], [4.714, 4.528, -4.737], [3.139, 1.807, -4.751], [1.571, 4.536, -4.748], [0.002, 7.274, -4.739], [3.153, 7.272, -4.74], [4.718, 9.988, -2.798], [1.573, 9.988, -2.798], [0.0, 1.816, -2.798], [4.718, 4.54, -2.798], [3.145, 1.816, -2.798], [1.573, 4.54, -2.798], [0.0, 7.264, -2.798], [3.145, 7.264, -2.798], [0.0, 0.0, -2.226], [3.145, 0.0, -2.226], [1.573, 2.724, -2.226], [0.0, 5.448, -2.226], [4.718, 2.724, -2.226], [3.145, 5.448, -2.226], [1.573, 8.172, -2.226], [4.718, 8.172, -2.226], [0.0, 0.0, -0.334], [3.145, 0.0, -0.334], [1.573, 2.724, -0.334], [0.0, 5.448, -0.334], [4.718, 2.724, -0.334], [3.145, 5.448, -0.334], [1.573, 8.172, -0.334], [4.718, 8.172, -0.334], [4.718, 9.988, 0.334], [1.573, 9.988, 0.334], [0.0, 1.816, 0.334], [4.718, 4.54, 0.334], [3.145, 1.816, 0.334], [1.573, 4.54, 0.334], [0.0, 7.264, 0.334], [3.145, 7.264, 0.334], [4.718, 9.988, 2.3], [1.573, 9.988, 2.3], [0.0, 1.816, 2.3], [4.718, 4.54, 2.3], [3.145, 1.816, 2.3], [1.573, 4.54, 2.3], [0.0, 7.264, 2.3], [3.145, 7.264, 2.3], [0.0, 0.0, 2.872], [3.145, 0.0, 2.872], [1.573, 2.724, 2.872], [0.0, 5.448, 2.872], [4.718, 2.724, 2.872], [3.145, 5.448, 2.872], [1.573, 8.172, 2.872], [4.718, 8.172, 2.872], [0.0, 0.004, 4.767], [3.147, -0.001, 4.78], [1.575, 2.724, 4.778], [0.005, 5.447, 4.764], [4.722, 2.718, 4.776], [3.137, 5.451, 4.772], [1.564, 8.178, 4.774], [4.713, 8.173, 4.775], [4.728, 9.992, 5.426], [1.566, 9.995, 5.426], [0.008, 1.811, 5.432], [4.719, 4.544, 5.394], [3.147, 1.816, 5.43], [1.569, 4.538, 5.428], [-0.005, 7.259, 5.418], [3.135, 7.27, 5.42], [4.72, 4.551, 7.353], [6.277, 7.241, 7.392], [4.742, 9.988, 7.404], [3.118, 7.27, 7.402], [0.018, 1.813, 7.416], [1.568, 4.539, 7.42], [3.159, 1.817, 7.422], [1.56, 10.001, 7.403], [1.531, 8.187, 7.941], [3.153, 5.444, 7.913], [4.746, 2.747, 7.908], [3.157, -0.022, 7.933], [4.712, 8.165, 7.933], [6.276, 5.434, 7.955], [6.295, 0.013, 8.017], [1.58, 2.726, 7.99], [1.461, 8.2, 9.837], [4.782, 2.883, 9.8], [4.694, 8.129, 9.818], [3.251, 5.399, 9.834], [3.186, 10.849, 9.824], [1.617, 2.734, 9.908], [6.186, 5.345, 9.916], [6.291, 0.048, 9.983], [1.608, 10.028, 10.585], [3.084, 7.288, 10.427], [3.23, 1.8, 10.399], [4.68, 4.519, 10.441], [6.222, 7.224, 10.577], [4.728, 9.928, 10.576], [1.61, 4.538, 10.614], [0.034, 1.89, 10.698], [3.905, 1.674, 12.653], [2.371, 7.549, 12.7], [4.316, 4.23, 12.903], [1.968, 5.029, 13.042], [4.944, 8.975, 13.01], [-0.072, 6.794, 13.077], [0.054, 2.161, 13.232], [2.39, -0.107, 13.29], [1.118, 8.855, 14.442], [2.359, 2.373, 14.425], [3.744, 6.615, 14.452], [-0.079, 4.515, 14.473], [4.821, 0.256, 14.451], [3.478, 9.161, 15.275], [0.906, 0.461, 15.261], [4.728, 2.669, 15.359], [2.243, 4.853, 15.49], [6.03, 7.029, 15.503], [0.751, 2.954, 16.356], [5.766, 9.53, 16.328], [3.234, 0.789, 16.314], [4.575, 5.105, 16.356], [2.062, 7.335, 16.308], [4.363, 7.614, 17.347], [3.088, 3.256, 17.336], [0.592, 5.443, 17.354], [1.83, 9.793, 17.332], [5.595, 1.082, 17.332], [2.922, 5.757, 18.337], [1.648, 1.362, 18.294], [5.426, 3.567, 18.317], [0.412, 7.925, 18.342], [4.17, 10.086, 18.318], [1.474, 3.899, 19.291], [0.208, 10.416, 19.289], [3.983, 1.692, 19.264], [5.252, 6.09, 19.323], [2.736, 8.249, 19.317], [5.07, 8.549, 20.301], [3.812, 4.186, 20.25], [1.301, 6.359, 20.262], [2.549, 10.722, 20.267], [0.026, 2.013, 20.24], [3.659, 6.633, 21.32], [2.338, 2.351, 21.208], [-0.122, 4.5, 21.276], [1.142, 8.796, 21.341], [4.848, 0.141, 21.305]]}, "structure_relaxed_in_r2scan": {"lattice_angstrom": [[6.291, 0.0, 0.0], [0.0, 10.896, 0.0], [2.299, 3.047, 37.163]], "species": ["Si", "Si", "Si", "Si", "Si", "Mo", "Mo", "Mo", "Mo", "Mo", "Si", "Si", "Si", "Si", "Si", "Si", "Si", "Si", "N", "N", "N", "N", "N", "N", "N", "N", "Ga", "Ga", "Ga", "Ga", "Ga", "Ga", "Ga", "Ga", "N", "N", "N", "N", "N", "N", "N", "N", "Al", "Al", "Al", "Al", "Al", "Al", "Al", "Al", "N", "N", "N", "N", "N", "N", "N", "N", "Ga", "Ga", "Ga", "Ga", "Ga", "Ga", "Ga", "Ga", "N", "N", "N", "N", "N", "N", "N", "N", "Al", "Al", "Al", "Al", "Al", "Al", "Al", "Al", "N", "N", "N", "N", "N", "N", "N", "N", "Ga", "Ga", "Ga", "Ga", "Ga", "Ga", "Ga", "Ga", "N", "N", "N", "N", "N", "N", "N", "N", "Al", "Al", "Al", "Al", "Al", "Al", "Al", "Al", "N", "N", "N", "N", "N", "N", "N", "N", "Ga", "Ga", "Ga", "Ga", "Ga", "Ga", "Ga", "Ga", "N", "N", "N", "N", "N", "N", "N", "N", "Al", "Al", "Al", "Al", "Al", "Al", "Al", "Al", "N", "N", "N", "N", "N", "N", "N", "N", "Ga", "Ga", "Ga", "Si", "Ga", "Ga", "Ga", "Ga", "Si", "Si", "Si", "Si", "Ga", "Si", "Si", "Si", "Mo", "Mo", "Mo", "Mo", "Mo", "Si", "Si", "Si", "Si", "Si", "Si", "Si", "Si", "Si", "Si", "Mo", "Mo", "Mo", "Mo", "Mo", "Si", "Si", "Si", "Si", "Si", "Si", "Si", "Si", "Si", "Si", "Mo", "Mo", "Mo", "Mo", "Mo", "Si", "Si", "Si", "Si", "Si"], "cartesian_positions_angstrom": [[2.408, 10.566, -14.978], [4.969, 8.408, -14.976], [6.212, 1.806, -14.803], [1.182, 6.237, -14.727], [3.635, 4.102, -14.67], [6.026, 4.179, -13.937], [0.942, 8.842, -13.937], [2.281, 2.003, -13.93], [4.746, 10.844, -13.93], [3.54, 6.658, -13.882], [4.579, 2.433, -12.706], [4.922, 8.353, -12.55], [0.438, 0.176, -12.518], [2.788, 10.672, -12.475], [1.503, 3.399, -12.183], [1.655, 7.494, -12.167], [0.22, 5.592, -12.117], [2.804, 5.332, -12.072], [4.644, 2.645, -10.697], [4.821, 8.235, -10.615], [0.105, 0.031, -10.64], [3.084, 10.858, -10.622], [1.484, 2.843, -10.45], [1.662, 8.061, -10.434], [6.24, 5.46, -10.343], [3.163, 5.447, -10.316], [4.754, 10.062, -10.016], [3.067, 1.801, -9.973], [6.234, 1.819, -9.928], [1.577, 9.929, -9.884], [4.708, 4.423, -9.862], [3.302, 7.296, -9.799], [0.009, 7.303, -9.772], [1.55, 4.593, -9.658], [4.726, 10.007, -7.989], [3.119, 1.812, -7.966], [6.269, 1.813, -7.944], [1.573, 9.971, -7.923], [4.715, 4.504, -7.883], [3.193, 7.278, -7.852], [6.295, 7.276, -7.84], [1.566, 4.553, -7.766], [3.149, 0.002, -7.37], [6.288, 10.896, -7.357], [4.696, 2.698, -7.327], [1.556, 2.703, -7.319], [1.596, 8.174, -7.3], [4.737, 8.216, -7.296], [3.17, 5.451, -7.281], [6.263, 5.448, -7.27], [0.002, -0.001, -5.454], [3.148, -0.0, -5.461], [1.567, 2.712, -5.427], [-0.013, 5.452, -5.394], [4.71, 2.712, -5.433], [3.153, 5.453, -5.4], [1.582, 8.173, -5.416], [4.726, 8.193, -5.413], [4.72, 10.004, -4.758], [1.576, 9.994, -4.767], [-0.006, 1.809, -4.76], [4.714, 4.528, -4.746], [3.139, 1.807, -4.76], [1.572, 4.537, -4.76], [0.003, 7.273, -4.749], [3.156, 7.272, -4.75], [4.718, 9.988, -2.798], [1.573, 9.988, -2.798], [0.0, 1.816, -2.798], [4.718, 4.54, -2.798], [3.145, 1.816, -2.798], [1.573, 4.54, -2.798], [0.0, 7.264, -2.798], [3.145, 7.264, -2.798], [0.0, 0.0, -2.226], [3.145, 0.0, -2.226], [1.573, 2.724, -2.226], [0.0, 5.448, -2.226], [4.718, 2.724, -2.226], [3.145, 5.448, -2.226], [1.573, 8.172, -2.226], [4.718, 8.172, -2.226], [0.0, 0.0, -0.334], [3.145, 0.0, -0.334], [1.573, 2.724, -0.334], [0.0, 5.448, -0.334], [4.718, 2.724, -0.334], [3.145, 5.448, -0.334], [1.573, 8.172, -0.334], [4.718, 8.172, -0.334], [4.718, 9.988, 0.334], [1.573, 9.988, 0.334], [0.0, 1.816, 0.334], [4.718, 4.54, 0.334], [3.145, 1.816, 0.334], [1.573, 4.54, 0.334], [0.0, 7.264, 0.334], [3.145, 7.264, 0.334], [4.718, 9.988, 2.3], [1.573, 9.988, 2.3], [0.0, 1.816, 2.3], [4.718, 4.54, 2.3], [3.145, 1.816, 2.3], [1.573, 4.54, 2.3], [0.0, 7.264, 2.3], [3.145, 7.264, 2.3], [0.0, 0.0, 2.872], [3.145, 0.0, 2.872], [1.573, 2.724, 2.872], [0.0, 5.448, 2.872], [4.718, 2.724, 2.872], [3.145, 5.448, 2.872], [1.573, 8.172, 2.872], [4.718, 8.172, 2.872], [-0.003, -0.004, 4.761], [3.142, -0.009, 4.769], [1.575, 2.713, 4.768], [0.003, 5.433, 4.749], [4.719, 2.708, 4.764], [3.135, 5.439, 4.757], [1.56, 8.171, 4.761], [4.71, 8.166, 4.76], [4.721, 9.983, 5.437], [1.563, 9.988, 5.438], [0.005, 1.805, 5.444], [4.717, 4.532, 5.403], [3.145, 1.805, 5.446], [1.566, 4.526, 5.438], [-0.011, 7.244, 5.415], [3.132, 7.257, 5.417], [4.714, 4.529, 7.34], [6.264, 7.214, 7.36], [4.727, 9.969, 7.396], [3.112, 7.246, 7.368], [0.012, 1.802, 7.408], [1.563, 4.519, 7.406], [3.156, 1.794, 7.416], [1.552, 9.981, 7.402], [1.521, 8.146, 7.923], [3.149, 5.426, 7.928], [4.737, 2.731, 7.944], [3.15, -0.038, 7.976], [4.704, 8.136, 7.945], [6.27, 5.41, 7.977], [6.275, 0.002, 8.028], [1.581, 2.708, 8.023], [1.443, 8.124, 9.793], [4.768, 2.868, 9.817], [4.685, 8.086, 9.799], [3.253, 5.381, 9.819], [3.164, 10.818, 9.872], [1.632, 2.716, 9.918], [6.182, 5.318, 9.909], [6.267, 0.04, 9.963], [1.552, 9.942, 10.437], [3.083, 7.257, 10.464], [3.228, 1.778, 10.508], [4.676, 4.513, 10.465], [6.203, 7.183, 10.62], [4.721, 9.861, 10.654], [1.624, 4.526, 10.673], [0.043, 1.889, 10.736], [3.963, 1.764, 12.732], [2.48, 7.711, 12.715], [4.38, 4.338, 12.91], [2.004, 5.037, 13.07], [5.069, 9.219, 13.024], [-0.059, 6.91, 13.121], [0.027, 2.274, 13.268], [2.58, 0.026, 13.704], [1.176, 9.014, 14.439], [2.387, 2.497, 14.491], [3.766, 6.734, 14.483], [-0.046, 4.634, 14.531], [4.874, 0.406, 14.602], [3.538, 9.278, 15.394], [0.928, 0.625, 15.416], [4.744, 2.809, 15.45], [2.262, 5.004, 15.556], [6.048, 7.154, 15.532], [0.79, 3.098, 16.424], [5.818, 9.643, 16.38], [3.281, 0.927, 16.427], [4.61, 5.244, 16.416], [2.089, 7.46, 16.346], [4.397, 7.75, 17.412], [3.126, 3.391, 17.413], [0.634, 5.587, 17.426], [1.87, 9.916, 17.399], [5.64, 1.226, 17.448], [2.963, 5.888, 18.41], [1.692, 1.477, 18.38], [5.466, 3.691, 18.383], [0.446, 8.047, 18.42], [4.212, 10.202, 18.395], [1.508, 4.032, 19.37], [0.248, 10.528, 19.366], [4.014, 1.826, 19.363], [5.291, 6.216, 19.406], [2.77, 8.372, 19.395], [5.099, 8.664, 20.367], [3.842, 4.308, 20.308], [1.337, 6.466, 20.338], [2.588, 10.832, 20.332], [0.067, 2.124, 20.311], [3.697, 6.755, 21.408], [2.372, 2.456, 21.296], [-0.091, 4.614, 21.359], [1.177, 8.914, 21.422], [4.892, 0.254, 21.38]]}}, {"contact_face": "(101)", "contact_strains_percent": [5.1, -3.5], "area_angstrom2": 68.5, "formula": "Al32Ga40Mo20N72Si43", "electron_barrier_eV": 2.25, "hole_barrier_eV": 1.94, "interface_energy_J_per_m2": 2.31, "rough_electron_barrier_at_the_opposite_face_eV": 0.47, "k_mesh": [4, 4, 1], "largest_force_eV_per_angstrom": 0.061, "relaxation_settled": true, "thickest_mixed_layer_angstrom": 0.0, "contact_atoms": 63, "contact_atoms_over_3.6_angstrom_from_the_semiconductors": 45, "structure_from_the_learned_potential": {"lattice_angstrom": [[6.291, 0.0, 0.0], [0.0, 10.896, 0.0], [1.423, -2.382, 36.263]], "species": ["Si", "Si", "Si", "Si", "Si", "Mo", "Mo", "Mo", "Mo", "Mo", "Si", "Si", "Si", "Si", "Si", "Si", "Si", "Si", "N", "N", "N", "N", "N", "N", "N", "N", "Ga", "Ga", "Ga", "Ga", "Ga", "Ga", "Ga", "Ga", "N", "N", "N", "N", "N", "N", "N", "N", "Al", "Al", "Al", "Al", "Al", "Al", "Al", "Al", "N", "N", "N", "N", "N", "N", "N", "N", "Ga", "Ga", "Ga", "Ga", "Ga", "Ga", "Ga", "Ga", "N", "N", "N", "N", "N", "N", "N", "N", "Al", "Al", "Al", "Al", "Al", "Al", "Al", "Al", "N", "N", "N", "N", "N", "N", "N", "N", "Ga", "Ga", "Ga", "Ga", "Ga", "Ga", "Ga", "Ga", "N", "N", "N", "N", "N", "N", "N", "N", "Al", "Al", "Al", "Al", "Al", "Al", "Al", "Al", "N", "N", "N", "N", "N", "N", "N", "N", "Ga", "Ga", "Ga", "Ga", "Ga", "Ga", "Ga", "Ga", "N", "N", "N", "N", "N", "N", "N", "N", "Al", "Al", "Al", "Al", "Al", "Al", "Al", "Al", "N", "N", "N", "N", "N", "N", "N", "N", "Ga", "Ga", "Ga", "Ga", "Ga", "Ga", "Ga", "Ga", "Si", "Si", "Si", "Si", "Si", "Mo", "Mo", "Mo", "Mo", "Mo", "Si", "Si", "Si", "Si", "Si", "Si", "Si", "Si", "Si", "Si", "Mo", "Mo", "Mo", "Mo", "Mo", "Si", "Si", "Si", "Si", "Si", "Si", "Si", "Si", "Si", "Si", "Mo", "Mo", "Mo", "Mo", "Mo", "Si", "Si", "Si", "Si", "Si"], "cartesian_positions_angstrom": [[4.701, 8.322, -15.065], [0.85, 6.286, -14.882], [5.864, 1.818, -14.838], [3.313, 4.075, -14.757], [2.011, 10.603, -14.736], [4.741, 5.986, -13.978], [2.48, 8.138, -13.977], [5.955, 10.081, -13.935], [3.503, 1.593, -13.906], [0.923, 3.881, -13.864], [2.674, 5.62, -12.593], [3.45, 10.432, -12.528], [5.193, 2.79, -12.468], [4.73, 8.177, -12.449], [0.147, 5.676, -12.229], [0.95, 8.057, -12.219], [1.623, 2.262, -12.198], [0.172, 0.456, -12.066], [3.028, 5.485, -10.725], [3.218, 10.778, -10.679], [4.858, 2.79, -10.636], [4.649, 8.131, -10.598], [1.404, 8.22, -10.496], [6.26, 5.453, -10.476], [1.692, 2.691, -10.453], [0.013, 0.068, -10.368], [3.302, 1.753, -9.958], [4.626, 4.586, -9.944], [3.037, 7.274, -9.935], [1.575, 4.531, -9.863], [4.746, 9.933, -9.841], [1.622, 10.012, -9.829], [6.182, 7.254, -9.754], [0.063, 1.907, -9.726], [3.197, 1.793, -7.978], [3.116, 7.266, -7.97], [4.683, 4.548, -7.974], [1.568, 4.537, -7.926], [4.731, 9.97, -7.91], [1.597, 9.996, -7.901], [6.259, 7.261, -7.857], [0.019, 1.838, -7.836], [3.13, 5.457, -7.324], [6.27, 5.429, -7.316], [1.62, 2.722, -7.312], [1.563, 8.173, -7.305], [4.718, 2.74, -7.308], [3.17, 10.898, -7.303], [0.012, 10.893, -7.297], [4.683, 8.165, -7.29], [0.001, -0.002, -5.431], [3.151, 0.005, -5.436], [1.593, 2.724, -5.442], [-0.007, 5.438, -5.444], [4.717, 2.734, -5.439], [3.141, 5.455, -5.451], [1.567, 8.172, -5.437], [4.701, 8.17, -5.428], [4.719, 9.989, -4.742], [1.576, 9.99, -4.746], [0.007, 1.822, -4.755], [4.71, 4.545, -4.745], [3.155, 1.818, -4.74], [1.572, 4.54, -4.751], [-0.008, 7.26, -4.752], [3.134, 7.263, -4.741], [4.718, 9.988, -2.798], [1.573, 9.988, -2.798], [0.0, 1.816, -2.798], [4.718, 4.54, -2.798], [3.145, 1.816, -2.798], [1.573, 4.54, -2.798], [0.0, 7.264, -2.798], [3.145, 7.264, -2.798], [0.0, 0.0, -2.226], [3.145, 0.0, -2.226], [1.573, 2.724, -2.226], [0.0, 5.448, -2.226], [4.718, 2.724, -2.226], [3.145, 5.448, -2.226], [1.573, 8.172, -2.226], [4.718, 8.172, -2.226], [0.0, 0.0, -0.334], [3.145, 0.0, -0.334], [1.573, 2.724, -0.334], [0.0, 5.448, -0.334], [4.718, 2.724, -0.334], [3.145, 5.448, -0.334], [1.573, 8.172, -0.334], [4.718, 8.172, -0.334], [4.718, 9.988, 0.334], [1.573, 9.988, 0.334], [0.0, 1.816, 0.334], [4.718, 4.54, 0.334], [3.145, 1.816, 0.334], [1.573, 4.54, 0.334], [0.0, 7.264, 0.334], [3.145, 7.264, 0.334], [4.718, 9.988, 2.3], [1.573, 9.988, 2.3], [0.0, 1.816, 2.3], [4.718, 4.54, 2.3], [3.145, 1.816, 2.3], [1.573, 4.54, 2.3], [0.0, 7.264, 2.3], [3.145, 7.264, 2.3], [0.0, 0.0, 2.872], [3.145, 0.0, 2.872], [1.573, 2.724, 2.872], [0.0, 5.448, 2.872], [4.718, 2.724, 2.872], [3.145, 5.448, 2.872], [1.573, 8.172, 2.872], [4.718, 8.172, 2.872], [0.003, -0.001, 4.766], [3.146, 0.004, 4.774], [1.576, 2.727, 4.772], [-0.004, 5.45, 4.767], [4.722, 2.725, 4.766], [3.143, 5.446, 4.769], [1.567, 8.171, 4.77], [4.71, 8.174, 4.768], [4.723, 9.989, 5.424], [1.573, 9.986, 5.424], [0.003, 1.815, 5.422], [4.718, 4.539, 5.43], [3.153, 1.824, 5.431], [1.567, 4.546, 5.432], [-0.01, 7.264, 5.424], [3.14, 7.261, 5.427], [0.016, 1.806, 7.384], [4.719, 4.535, 7.394], [6.263, 7.271, 7.39], [3.13, 7.256, 7.396], [4.733, 9.992, 7.398], [1.558, 4.552, 7.405], [1.58, 9.982, 7.4], [3.168, 1.829, 7.409], [3.158, 0.002, 7.925], [1.55, 8.155, 7.947], [1.572, 2.729, 7.942], [4.692, 8.176, 7.958], [0.016, 0.006, 7.966], [3.151, 5.435, 7.964], [6.265, 5.464, 7.976], [4.763, 2.732, 7.982], [3.167, 0.008, 9.83], [1.58, 2.734, 9.834], [1.508, 8.13, 9.854], [4.625, 8.202, 9.868], [3.157, 5.411, 9.867], [6.234, 5.5, 9.88], [0.048, -0.006, 9.894], [4.826, 2.719, 9.893], [3.194, 1.849, 10.396], [1.629, 9.96, 10.48], [1.547, 4.578, 10.458], [4.723, 10.002, 10.504], [3.073, 7.212, 10.553], [6.179, 7.301, 10.607], [4.723, 4.512, 10.697], [0.087, 1.815, 10.714], [1.853, 8.718, 12.735], [4.456, 6.489, 12.731], [0.627, 4.264, 12.731], [3.086, 2.21, 12.775], [5.614, 0.031, 12.809], [2.092, 6.297, 13.555], [3.287, 10.641, 13.583], [5.85, 8.442, 13.565], [4.58, 4.135, 13.608], [0.755, 1.906, 13.623], [3.512, 8.172, 14.517], [4.722, 1.656, 14.538], [6.057, 5.974, 14.534], [2.247, 3.814, 14.542], [0.976, 10.341, 14.554], [1.172, 7.843, 15.467], [4.922, 10.025, 15.484], [3.683, 5.687, 15.467], [2.405, 1.305, 15.499], [6.185, 3.492, 15.491], [3.845, 3.182, 16.506], [0.066, 1.004, 16.511], [5.119, 7.555, 16.493], [1.344, 5.371, 16.492], [2.592, 9.728, 16.509], [5.293, 5.076, 17.457], [1.514, 2.879, 17.479], [0.248, 9.437, 17.496], [2.779, 7.264, 17.473], [4.019, 0.711, 17.503], [0.452, 6.928, 18.447], [2.966, 4.746, 18.433], [1.684, 0.379, 18.485], [4.202, 9.108, 18.484], [5.467, 2.544, 18.464], [3.121, 2.267, 19.449], [5.638, 0.083, 19.446], [4.399, 6.628, 19.391], [0.639, 4.421, 19.392], [1.864, 8.797, 19.453], [4.566, 4.139, 20.384], [0.761, 1.973, 20.478], [5.78, 8.525, 20.47], [2.143, 6.31, 20.43], [3.296, 10.713, 20.494]]}, "structure_relaxed_in_r2scan": {"lattice_angstrom": [[6.291, 0.0, 0.0], [0.0, 10.896, 0.0], [1.362, -2.308, 36.222]], "species": ["Si", "Si", "Si", "Si", "Si", "Mo", "Mo", "Mo", "Mo", "Mo", "Si", "Si", "Si", "Si", "Si", "Si", "Si", "Si", "N", "N", "N", "N", "N", "N", "N", "N", "Ga", "Ga", "Ga", "Ga", "Ga", "Ga", "Ga", "Ga", "N", "N", "N", "N", "N", "N", "N", "N", "Al", "Al", "Al", "Al", "Al", "Al", "Al", "Al", "N", "N", "N", "N", "N", "N", "N", "N", "Ga", "Ga", "Ga", "Ga", "Ga", "Ga", "Ga", "Ga", "N", "N", "N", "N", "N", "N", "N", "N", "Al", "Al", "Al", "Al", "Al", "Al", "Al", "Al", "N", "N", "N", "N", "N", "N", "N", "N", "Ga", "Ga", "Ga", "Ga", "Ga", "Ga", "Ga", "Ga", "N", "N", "N", "N", "N", "N", "N", "N", "Al", "Al", "Al", "Al", "Al", "Al", "Al", "Al", "N", "N", "N", "N", "N", "N", "N", "N", "Ga", "Ga", "Ga", "Ga", "Ga", "Ga", "Ga", "Ga", "N", "N", "N", "N", "N", "N", "N", "N", "Al", "Al", "Al", "Al", "Al", "Al", "Al", "Al", "N", "N", "N", "N", "N", "N", "N", "N", "Ga", "Ga", "Ga", "Ga", "Ga", "Ga", "Ga", "Ga", "Si", "Si", "Si", "Si", "Si", "Mo", "Mo", "Mo", "Mo", "Mo", "Si", "Si", "Si", "Si", "Si", "Si", "Si", "Si", "Si", "Si", "Mo", "Mo", "Mo", "Mo", "Mo", "Si", "Si", "Si", "Si", "Si", "Si", "Si", "Si", "Si", "Si", "Mo", "Mo", "Mo", "Mo", "Mo", "Si", "Si", "Si", "Si", "Si"], "cartesian_positions_angstrom": [[4.735, 8.266, -15.02], [0.926, 6.185, -14.816], [5.909, 1.731, -14.729], [3.376, 3.959, -14.738], [2.055, 10.513, -14.671], [4.794, 5.819, -13.864], [2.552, 8.01, -13.881], [6.031, 9.966, -13.827], [3.545, 1.535, -13.858], [1.009, 3.838, -13.823], [2.709, 5.502, -12.573], [3.474, 10.364, -12.545], [5.056, 3.169, -12.636], [4.715, 8.084, -12.433], [0.206, 5.643, -12.216], [0.902, 8.114, -12.234], [1.653, 2.246, -12.167], [0.274, 0.43, -12.078], [3.039, 5.475, -10.651], [3.22, 10.747, -10.649], [4.85, 2.818, -10.652], [4.647, 8.108, -10.548], [1.377, 8.216, -10.474], [6.304, 5.448, -10.437], [1.7, 2.685, -10.399], [0.01, 0.07, -10.35], [3.326, 1.75, -9.998], [4.646, 4.588, -9.938], [3.017, 7.27, -9.939], [1.595, 4.514, -9.831], [4.754, 9.92, -9.842], [1.616, 10.009, -9.826], [6.182, 7.239, -9.74], [0.044, 1.921, -9.77], [3.207, 1.787, -7.968], [3.106, 7.268, -7.945], [4.688, 4.553, -7.942], [1.573, 4.533, -7.884], [4.732, 9.964, -7.893], [1.594, 9.996, -7.883], [6.256, 7.256, -7.833], [0.015, 1.84, -7.846], [3.132, 5.46, -7.322], [6.274, 5.424, -7.309], [1.624, 2.711, -7.33], [1.557, 8.176, -7.304], [4.722, 2.738, -7.32], [3.172, 10.898, -7.314], [0.009, 10.9, -7.315], [4.678, 8.164, -7.293], [0.001, 0.0, -5.427], [3.153, 0.003, -5.427], [1.595, 2.719, -5.436], [-0.004, 5.438, -5.424], [4.72, 2.733, -5.431], [3.144, 5.456, -5.433], [1.565, 8.174, -5.422], [4.701, 8.17, -5.415], [4.721, 9.989, -4.75], [1.576, 9.993, -4.753], [0.009, 1.822, -4.764], [4.712, 4.543, -4.749], [3.158, 1.816, -4.748], [1.575, 4.535, -4.758], [-0.009, 7.26, -4.755], [3.133, 7.264, -4.744], [4.718, 9.988, -2.798], [1.573, 9.988, -2.798], [0.0, 1.816, -2.798], [4.718, 4.54, -2.798], [3.145, 1.816, -2.798], [1.573, 4.54, -2.798], [0.0, 7.264, -2.798], [3.145, 7.264, -2.798], [0.0, 0.0, -2.226], [3.145, 0.0, -2.226], [1.573, 2.724, -2.226], [0.0, 5.448, -2.226], [4.718, 2.724, -2.226], [3.145, 5.448, -2.226], [1.573, 8.172, -2.226], [4.718, 8.172, -2.226], [0.0, 0.0, -0.334], [3.145, 0.0, -0.334], [1.573, 2.724, -0.334], [0.0, 5.448, -0.334], [4.718, 2.724, -0.334], [3.145, 5.448, -0.334], [1.573, 8.172, -0.334], [4.718, 8.172, -0.334], [4.718, 9.988, 0.334], [1.573, 9.988, 0.334], [0.0, 1.816, 0.334], [4.718, 4.54, 0.334], [3.145, 1.816, 0.334], [1.573, 4.54, 0.334], [0.0, 7.264, 0.334], [3.145, 7.264, 0.334], [4.718, 9.988, 2.3], [1.573, 9.988, 2.3], [0.0, 1.816, 2.3], [4.718, 4.54, 2.3], [3.145, 1.816, 2.3], [1.573, 4.54, 2.3], [0.0, 7.264, 2.3], [3.145, 7.264, 2.3], [0.0, 0.0, 2.872], [3.145, 0.0, 2.872], [1.573, 2.724, 2.872], [0.0, 5.448, 2.872], [4.718, 2.724, 2.872], [3.145, 5.448, 2.872], [1.573, 8.172, 2.872], [4.718, 8.172, 2.872], [0.003, -0.002, 4.754], [3.148, 0.004, 4.762], [1.577, 2.73, 4.759], [-0.003, 5.452, 4.756], [4.724, 2.726, 4.755], [3.144, 5.448, 4.759], [1.567, 8.17, 4.76], [4.709, 8.174, 4.757], [4.723, 9.988, 5.432], [1.575, 9.986, 5.428], [0.005, 1.814, 5.425], [4.718, 4.541, 5.434], [3.153, 1.826, 5.434], [1.567, 4.548, 5.439], [-0.012, 7.266, 5.432], [3.14, 7.261, 5.437], [0.016, 1.804, 7.369], [4.718, 4.539, 7.382], [6.258, 7.273, 7.383], [3.128, 7.254, 7.393], [4.73, 9.99, 7.39], [1.557, 4.555, 7.395], [1.582, 9.98, 7.383], [3.163, 1.833, 7.389], [3.155, 0.009, 7.938], [1.546, 8.156, 7.964], [1.569, 2.733, 7.959], [4.687, 8.174, 7.982], [0.02, 0.001, 7.972], [3.149, 5.434, 7.982], [6.265, 5.468, 7.993], [4.762, 2.731, 7.984], [3.171, 0.024, 9.817], [1.572, 2.748, 9.83], [1.5, 8.125, 9.846], [4.617, 8.193, 9.885], [3.161, 5.41, 9.873], [6.238, 5.509, 9.876], [0.061, -0.023, 9.874], [4.831, 2.722, 9.862], [3.196, 1.869, 10.436], [1.652, 9.957, 10.523], [1.542, 4.586, 10.498], [4.724, 10.008, 10.496], [3.054, 7.215, 10.576], [6.185, 7.305, 10.661], [4.738, 4.503, 10.692], [0.082, 1.798, 10.695], [1.814, 8.743, 12.743], [4.441, 6.444, 12.775], [0.617, 4.204, 12.773], [3.09, 2.127, 12.758], [5.601, -0.014, 12.828], [2.059, 6.245, 13.516], [3.265, 10.599, 13.643], [5.822, 8.373, 13.575], [4.573, 4.093, 13.604], [0.747, 1.856, 13.658], [3.492, 8.136, 14.533], [4.707, 1.618, 14.566], [6.048, 5.927, 14.559], [2.255, 3.755, 14.554], [0.968, 10.3, 14.594], [1.158, 7.805, 15.476], [4.913, 9.991, 15.519], [3.67, 5.64, 15.472], [2.404, 1.265, 15.53], [6.179, 3.452, 15.506], [3.848, 3.154, 16.53], [0.067, 0.972, 16.53], [5.109, 7.526, 16.501], [1.343, 5.343, 16.507], [2.586, 9.684, 16.526], [5.292, 5.051, 17.479], [1.522, 2.848, 17.503], [0.247, 9.403, 17.521], [2.779, 7.231, 17.487], [4.019, 0.679, 17.526], [0.45, 6.904, 18.45], [2.968, 4.715, 18.455], [1.684, 0.345, 18.505], [4.197, 9.076, 18.499], [5.467, 2.519, 18.475], [3.13, 2.241, 19.456], [5.636, 0.071, 19.468], [4.396, 6.608, 19.42], [0.646, 4.404, 19.431], [1.86, 8.781, 19.477], [4.58, 4.121, 20.408], [0.774, 1.957, 20.47], [5.78, 8.5, 20.506], [2.132, 6.293, 20.454], [3.282, 10.671, 20.518]]}}], "notes_on_the_results": {"notes": ["in 1 of its 2 cells the two crystals have mixed, so the interface isn't abrupt: the barrier there is that of the mixed layer found, and not of the contact's own crystal and face, and the interface energy includes the heat of that reaction, as far as this thin cell and short search let it go", "the search could add or remove atoms at the chemical potentials given, as if from a reservoir, and the interface energy includes what that gained; had the two crystals been their only source, with pure elements left over or the alloy's proportions shifted, the same cells would give 2.52 J/m², or less if those elements reacted in turn"]}, "run_times": ["structure search with the learned potential PET-MAD, 3 runs (170 to 210 atoms): 944 to 1,010 s each on 16 vCPUs (AMD EPYC, Intel Xeon).", "r²SCAN relaxation in our DFT code, 2 runs (207 to 210 atoms): 372 to 386 s each on 16 vCPUs (AMD EPYC).", "r²SCAN single point in our DFT code (210 atoms): 1,191 s on 16 vCPUs (AMD EPYC).", "r²SCAN single point in our DFT code (207 atoms): 223 s on 16 vCPUs (AMD EPYC)."]}